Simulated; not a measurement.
{"material": "F-43m NiMnSb(111) on Fm-3m PaN(111)", "family": "joints between two conductors", "design": {"substrate": "PaN", "film": "NiMnSb", "fit": 1}, "method": "One abrupt interface between two stoichiometric slabs in vacuum, at 0 K, with the film strained to the substrate. Indices are on the axes of each space group's standard setting. Each crystal was relaxed beforehand in r²SCAN+rVV10 in VASP. The learned potential PET-MAD ranked its faces and endings, and with D3 chose the arrangement, and but for magnetic metals and some other magnets set the film's thinning and inner displacements and each slab's far face, which DFT holds as they are. r²SCAN+rVV10 in our DFT code (PAW, 480 eV, dipole correction) relaxed up to 6 Å on each side of the interface, and the same atoms of each slab alone, for up to three pairs of endings. The values are those of the pair with the highest work of separation less the cost of its two cuts, which is the potential's less what the bare slabs gain in DFT.", "check_against_measurements": {"summary": "The works were compared with published values for 30 pairs. The 6 pairs of solid elements, whose values rest on estimated surface energies, were 0.27 J/m² off (root mean square), but the 24 of a metal on a carbide, nitride or boride, mostly measured as liquid drops and then raised by 28% (the median by which the solid metals' calculated surface energies exceed their liquids' measured surface tensions), were 1.3 J/m² too high on average, and their differences hardly beat predicting none (1.15 against 1.26 J/m²). The work functions of 41 faces, nearly all of elements, were 0.31 eV off, and 0.11 eV too low on average. Works between other compounds, and the distance, are unchecked. About a fifth of the library was added after this comparison: most of its magnets, ordered alloys and semimetals, every crystal of over 24 atoms, and those with Pr, Nd or a noble gas.", "properties": {"work of separation": {"bar": "missed, with an error in a change of 1.18 J/m², against a bar of 0.45 and 1.44 for predicting no change", "least_change_taken_as_resolved": "1.45 J/m²"}, "contact potential": {"bar": "missed, with an error in a change of 0.41 eV, against a bar of 0.30 and 0.82 for predicting no change", "least_change_taken_as_resolved": "0.45 eV"}}}, "warnings": ["r²SCAN often makes a magnetic metal's moments too large, as it may NiMnSb's.", "Nothing tests how far the two crystals would react in time, or whether this interface could be grown. Other faces, endings or oxygen contents can give very different values."], "caution": "Some of these results are doubtful; see the notes after them.", "substrate": {"formula": "PaN", "space_group": "Fm-3m", "lattice_lengths_A": [4.935, 4.935, 4.935], "face": "(111)", "cells_in_the_ending": 1, "outer_planes_before_relaxing": "Pa, N at 1.4 Å, Pa at 2.8 Å", "on_the_relaxed_bare_face": "each element's outermost atom lies at a depth of 0.0 Å for Pa and 1.3 Å for N", "bare_work_function_eV": 3.25}, "film": {"formula": "NiMnSb", "space_group": "F-43m", "lattice_lengths_A": [5.867, 5.867, 5.867], "face": "(111)", "cells_in_the_ending": 1, "outer_planes_before_relaxing": "Mn, Ni at 0.8 Å, Sb at 1.7 Å", "on_the_relaxed_bare_face": "each element's outermost atom lies at a depth of 0.0 Å for Mn, 0.9 Å for Ni and 1.8 Å for Sb", "note": "The lattice lengths are the unstrained crystal's, and the bare levels the strained film's.", "bare_work_function_eV": 4.12}, "fit": "3 cells of NiMnSb(111) on 4 of PaN(111), with [1-21] along [10-1], in 42.2 Å² and 76 atoms; the film is strained by −2.9% and −2.9% in the plane and +3.1% along its normal", "values": {"work_of_separation_J_per_m2": 2.94, "shortest_distance_across_A": 2.42, "contact_potential_eV": 0.87}, "standard_errors": {}, "definitions": {"work_of_separation_J_per_m2": "The energy to part the interface into two relaxed slabs, with the film still strained.", "shortest_distance_across_A": "The shortest distance between an atom of the substrate and one of the film.", "contact_potential_eV": "The film's work function less the substrate's, on the bare faces that join."}, "search": ["the learned potential PET-MAD, with D3's dispersion, relaxed 32 placings of 2 pairs of endings, and has a work of separation of 3.37 J/m² for this one", "PaN ends, before relaxing and in one cell of its face, in Pa, N at 1.4 Å, Pa at 2.8 Å", "NiMnSb ends, before relaxing and in one cell of its face, in Mn, Ni at 0.8 Å, Sb at 1.7 Å", "the potential has no spin, and was given Ti in place of Mn", "in the search, magnetic NiMnSb kept its bulk's structure throughout"], "other_endings": ["in the same DFT with PaN ending in N, Pa at 1.4 Å, N at 2.8 Å, which ranks 1.26 J/m² behind: contact potential −0.39 eV and work of separation 1.61 J/m², with a bare work function of 4.51 eV for PaN and Mn–N nearest across (its joined cell's furthest atom, of N, moved 0.50 Å)"], "bonding": "shortest distance across 2.42 Å (Mn–Pa, the film's atom first); contacts within 1.17 times their covalent radii and 0.7 Å of both atoms' shortest: Mn–Pa 14.2 per nm² at 2.42–3.04 Å, Ni–Pa 14.2 per nm² at 2.98–3.57 Å, Sb–Pa 2.4 per nm² at 3.70 Å", "magnetism": ["bulk NiMnSb is ferromagnetic, with 3.9 µB on Mn and 4.0 µB for each formula unit, which came lowest from 9 collinear starts in VASP's r²SCAN before it was relaxed, by 77 meV for each magnetic atom; longer and non-collinear orders weren't tried, and the real crystal's may differ", "in our DFT code's spheres, which differ from VASP's, its magnetic atoms nearest the interface have 2.8 to 2.9 µB on Mn, against 3.9 µB on Mn at the bare face; inside the slab they have 3.8 µB on Mn", "with spins started as in the bulk, the joined cell has 41.0 µB, and its parts 47.2"], "moments_of_the_structures_atoms_bohr_magnetons": [0.0, -0.14, 0.02, -0.07, 0.0, -0.0, -0.0, -0.01, 0.01, -0.34, 0.0, -0.14, 0.02, -0.07, 0.0, -0.0, 0.0, -0.01, 0.01, -0.22, 0.0, -0.14, 0.02, -0.07, 0.0, -0.0, -0.0, -0.01, 0.01, -0.34, 0.0, -0.14, 0.02, -0.07, 0.0, -0.0, -0.0, 0.03, 0.01, -0.34, -0.09, 0.15, 3.73, -0.05, 0.24, 3.81, -0.05, 0.26, 3.78, -0.04, 0.3, 2.83, -0.09, 0.15, 3.73, -0.05, 0.24, 3.8, -0.05, 0.21, 3.78, -0.05, 0.3, 2.88, -0.09, 0.15, 3.73, -0.05, 0.24, 3.81, -0.05, 0.27, 3.78, -0.04, 0.3, 2.9], "structure": {"cell_A": [[6.98, 0.0, 0.0], [-3.49, 6.045, 0.0], [0.0, 0.0, 40.32]], "symbols": "N Pa N Pa N Pa N Pa N Pa N Pa N Pa N Pa N Pa N Pa N Pa N Pa N Pa N Pa N Pa N Pa N Pa N Pa N Pa N Pa Sb Ni Mn Sb Ni Mn Sb Ni Mn Sb Ni Mn Sb Ni Mn Sb Ni Mn Sb Ni Mn Sb Ni Mn Sb Ni Mn Sb Ni Mn Sb Ni Mn Sb Ni Mn", "substrate_atoms": 40, "positions_from_the_learned_potential_A": [[3.49, 6.03, 6.74], [0.0, 2.0, 7.61], [1.74, 1.0, 9.25], [-3.48, 6.04, 10.58], [0.0, 2.01, 12.03], [1.74, 1.01, 13.46], [3.48, 6.04, 14.88], [-0.01, 1.99, 16.31], [1.73, 1.02, 17.77], [3.57, 5.86, 19.19], [5.24, 3.01, 6.74], [-1.74, 5.02, 7.61], [-0.0, 4.02, 9.25], [-1.73, 3.02, 10.58], [-1.74, 5.04, 12.03], [0.0, 4.03, 13.46], [5.22, 3.03, 14.88], [-1.72, 5.05, 16.32], [-0.0, 4.03, 17.72], [5.22, 3.02, 19.15], [0.0, 6.03, 6.74], [3.49, 2.0, 7.61], [5.23, 1.0, 9.25], [0.01, 6.04, 10.58], [3.49, 2.01, 12.03], [5.23, 1.01, 13.46], [3.49, 0.01, 14.87], [3.46, 2.04, 16.32], [5.23, 1.01, 17.71], [3.6, 0.18, 19.18], [1.75, 3.01, 6.74], [1.75, 5.02, 7.61], [3.49, 4.02, 9.25], [1.76, 3.02, 10.58], [1.74, 5.04, 12.03], [3.49, 4.03, 13.46], [1.72, 3.04, 14.87], [1.74, 5.04, 16.33], [3.47, 4.04, 17.71], [1.54, 3.05, 19.18], [1.72, 1.01, 33.58], [0.56, 3.02, 32.71], [-0.6, 5.03, 31.84], [0.56, 3.02, 30.09], [-0.6, 5.03, 29.22], [1.72, 1.01, 28.34], [2.89, 3.02, 26.6], [1.72, 1.01, 25.72], [0.56, 3.02, 24.85], [1.72, 1.01, 23.1], [0.56, 3.02, 22.23], [2.89, 3.02, 21.36], [5.21, 3.02, 33.58], [4.05, 5.03, 32.71], [6.38, 1.01, 31.84], [4.05, 5.03, 30.09], [6.38, 1.01, 29.22], [5.21, 3.02, 28.34], [-0.6, 5.03, 26.6], [5.21, 3.02, 25.72], [4.05, 5.03, 24.85], [5.21, 3.02, 23.1], [4.05, 5.03, 22.23], [-0.6, 5.03, 21.36], [1.72, 5.03, 33.58], [4.05, 1.01, 32.71], [2.89, 3.02, 31.84], [4.05, 1.01, 30.09], [2.89, 3.02, 29.22], [1.72, 5.03, 28.34], [6.38, 1.01, 26.6], [1.72, 5.03, 25.72], [4.05, 1.01, 24.85], [1.72, 5.03, 23.1], [4.05, 1.01, 22.23], [6.38, 1.01, 21.36]], "relaxed_positions_A": [[3.49, 6.03, 6.74], [0.0, 2.0, 7.61], [1.74, 1.0, 9.25], [-3.48, 6.04, 10.58], [0.0, 2.01, 12.03], [1.74, 1.01, 13.46], [3.49, 6.04, 14.9], [-0.01, 2.01, 16.33], [1.74, 1.01, 17.76], [3.55, 5.93, 19.16], [5.24, 3.01, 6.74], [-1.74, 5.02, 7.61], [-0.0, 4.02, 9.25], [-1.73, 3.02, 10.58], [-1.74, 5.04, 12.03], [0.0, 4.03, 13.46], [5.23, 3.02, 14.9], [-1.73, 5.04, 16.33], [-0.02, 4.04, 17.76], [5.23, 3.02, 19.24], [0.0, 6.03, 6.74], [3.49, 2.0, 7.61], [5.23, 1.0, 9.25], [0.01, 6.04, 10.58], [3.49, 2.01, 12.03], [5.23, 1.01, 13.46], [3.49, 0.0, 14.9], [3.48, 2.03, 16.33], [5.26, 1.02, 17.76], [3.56, 0.1, 19.16], [1.75, 3.01, 6.74], [1.75, 5.02, 7.61], [3.49, 4.02, 9.25], [1.76, 3.02, 10.58], [1.74, 5.04, 12.03], [3.49, 4.03, 13.46], [1.74, 3.02, 14.9], [1.74, 5.04, 16.32], [3.49, 4.0, 17.76], [1.62, 3.03, 19.17], [1.73, 1.01, 33.34], [0.56, 3.02, 32.47], [-0.6, 5.04, 31.6], [0.56, 3.02, 29.85], [-0.6, 5.04, 28.98], [1.73, 1.01, 28.1], [2.89, 3.02, 26.36], [1.73, 1.01, 25.46], [0.57, 3.02, 24.59], [1.73, 1.01, 22.86], [0.54, 3.02, 21.96], [2.92, 3.03, 21.21], [5.22, 3.02, 33.34], [4.05, 5.04, 32.47], [6.38, 1.01, 31.6], [4.05, 5.04, 29.85], [6.38, 1.01, 28.98], [5.22, 3.02, 28.1], [-0.6, 5.04, 26.36], [5.22, 3.02, 25.48], [4.05, 5.05, 24.59], [5.22, 3.02, 22.94], [4.07, 5.02, 21.95], [-0.61, 5.01, 21.23], [1.73, 5.04, 33.34], [4.05, 1.01, 32.47], [2.89, 3.02, 31.6], [4.05, 1.01, 29.85], [2.89, 3.02, 28.98], [1.73, 5.04, 28.1], [6.38, 1.01, 26.36], [1.73, 5.04, 25.45], [4.05, 1.0, 24.59], [1.73, 5.04, 22.85], [4.06, 1.03, 21.95], [6.35, 1.03, 21.23]], "largest_force_eV_per_A": 0.263}, "notes_on_the_results": {"warnings": ["Relaxation hadn't settled in the joined cell (0.26 eV/Å)."]}, "run_times": ["structure search with the learned potential PET-MAD and D3 (76 atoms): 117 s on 16 vCPUs (AMD EPYC).", "r²SCAN+rVV10 relaxation of a slab in our DFT code, 7 runs (40 to 76 atoms): 390 to 7,270 s each on 16 vCPUs (AMD EPYC, Intel Xeon).", "r²SCAN+rVV10 single point of a slab in our DFT code, 2 runs (76 atoms): 1,069 to 1,555 s each on 60 vCPUs (AMD EPYC, Intel Xeon).", "r²SCAN+rVV10 single point of a slab in our DFT code, 2 runs (40 atoms): 156 to 367 s each on 16 vCPUs (AMD EPYC, Intel Xeon).", "r²SCAN+rVV10 relaxation of a slab in our DFT code (36 atoms): 313 s on 16 vCPUs (Intel Xeon).", "r²SCAN+rVV10 single point of a slab in our DFT code (36 atoms): 226 s on 16 vCPUs (Intel Xeon)."]}